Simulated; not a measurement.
{"formula": "K4CdBi2", "space_group": "C222_1", "property": "orbital make-up of the electronic states", "method": {"name": "r²SCAN+rVV10, with Löwdin's projections of the states", "program": "our DFT code", "known_error": "In our tests on 61 crystals, our DFT code and VASP agreed within 0.05 eV on a centre and 1 point on a share nine times in ten, but another choice of orbitals often changes a share by 10 to 60% of itself, and typically moves a centre by 0.1 eV, or by 0.3 for an early metal's d and 0.7 for a metal's p."}, "notes": ["Our DFT code projects the states on free atoms' orbitals, made orthogonal by Löwdin's method, and our own script averages over energy, so counts and shares are approximate.", "A shell's centre is the mean energy of the middle 80% of its filled states, over all its element's atoms, and its marks are the means around their 10% and 90% points. Its count includes its share of the bonds, so a formally empty shell has one too.", "In our tests against measurement (in arXiv:1505.05245 and arXiv:2007.11150), r²SCAN put the d states of Zn and Cd 1.6 to 3.2 eV too high.", "Energies are from the valence-band top, and states are counted down to −17 eV. A shell may have gaps between its marks, so its centre is a mean and needn't be a level. Weight in a distant band can pull a mark far out, and the centre too.", "The shares of the highest filled and the lowest empty state are means over any states that are degenerate with them. Those within 0.3 eV can differ, since a flatter band nearby can outweigh that state.", "These states are calculated without spin–orbit coupling, which would split Bi 6p, and could mix or swap the make-up of the band edges.", "The remaining notes are on the crystal's structure and ground state.", "The ground state's two gaps alone don't show whether spin–orbit coupling has inverted the bands.", "Without spin–orbit coupling, the gap in r²SCAN+rVV10 of a compound of Pb, Bi or Po can be far wider than the real one, as it is in PbTe and Bi₂Te₃.", "With spin–orbit coupling a gap in r²SCAN+rVV10 is usually too narrow, unless the bands are inverted, so it needn't be nearer the real one than the gap without."], "caution": "Some of these results are doubtful; see the notes after them.", "values": {"filled_shells": {"K 3p": {"electrons_per_atom": 6.0, "centre_eV": -14.8, "lower_mark_eV": -15.1, "upper_mark_eV": -14.5}, "Cd 4d": {"electrons_per_atom": 10.0, "centre_eV": -8.68, "lower_mark_eV": -9.1, "upper_mark_eV": -8.4}, "Bi 6s": {"electrons_per_atom": 1.8, "centre_eV": -9.68, "lower_mark_eV": -10.3, "upper_mark_eV": -7.6}, "Bi 6p": {"electrons_per_atom": 4.6, "centre_eV": -0.8, "lower_mark_eV": -2.4, "upper_mark_eV": -0.2}}, "shares_within_0.3_eV_of_the_valence_band_top_percent": {"Bi 6p": 91, "Cd 4d": 1, "the rest": 8}, "shares_within_0.3_eV_of_the_conduction_band_bottom_percent": {"Bi 6p": 23, "Bi 6s": 17, "Cd 4d": 1, "the rest": 58}, "shares_of_the_highest_filled_state_percent": {"Bi 6p": 95, "Cd 4d": 1, "the rest": 5}, "shares_of_the_lowest_empty_state_percent": {"Bi 6s": 20, "Bi 6p": 15, "Cd 4d": 1, "the rest": 64}}, "structure": {"cell": {"a": 6.322, "b": 10.507, "c": 17.545}, "sites": [["K", "4a", 0.1368, 0, 0], ["K", "4b", 0, 0.9959, 0.25], ["K", "8c", 0.1233, 0.3366, 0.8984], ["Cd", "4b", 0, 0.3366, 0.25], ["Bi", "8c", 0.136, 0.3238, 0.103]], "relaxed_in": "r²SCAN+rVV10", "starting_structure": "a guess, made by putting other elements into another crystal's structure, and relaxing or resizing it with learned potentials"}, "ground_state": {"method": "r²SCAN+rVV10", "program": "our DFT code", "energy_above_hull_meV_per_atom": 8, "magnetic_order": "none"}, "notes_on_the_results": {"notes": ["The highest energy at which K 3p holds most of the states is −14.53 eV, and the next band begins 4.15 eV above that.", "The rest of the states lies in shells that aren't named, such as most elements' outer s, or in no orbital, as between the atoms. At the conduction-band bottom it is so large that the named shells are a poor description. Most metals' empty p shells aren't projected on, so their neighbours' counts and shares take in part of that weight."]}, "run_times": {"this_property": ["Our DFT code, r²SCAN+rVV10 single point with density of states (14 atoms, 108 k-points, 400-point k-mesh for the density of states): 2.0 min on 16 vCPUs (Intel Xeon)."]}}